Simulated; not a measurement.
{"formula": "C14H12CuN2O8S2", "space_group": "P-1", "property": "band gap and magnetic moments under pressure", "method": {"name": "r²SCAN+rVV10, from cells of slightly less and more volume with the shape and atoms relaxed, at 0 K", "program": "dft", "known_error": "In our tests of r²SCAN on nine mostly stiff crystals without moments, the gap's dE/d ln V was on average 1.0 eV from the measured one and its dE/dP 7 meV per GPa, though a soft crystal's error per GPa can be many times that, and those tests say nothing of a magnet's slopes."}, "notes": ["Its molecules, chains or layers are only weakly bound to one another, so the modulus, and any slope per GPa, is rough.", "The remaining notes are on the crystal's structure and ground state.", "r²SCAN binds monovalent Cu in oxides too weakly against divalent Cu and the metal, by about 0.1 eV for each Cu atom in our test against measurement. So it makes Cu₂O unstable against CuO and Cu, though the real one is stable.", "Without a U, the gap in r²SCAN+rVV10 of a compound with moments on an open d shell can be several times too narrow.", "r²SCAN+rVV10 can choose the wrong magnetic order, or give one to a crystal that really has none."], "caution": "Some of these results are doubtful; see the notes after them.", "structure": {"cell": {"a": 4.892, "b": 7.911, "c": 10.329, "alpha": 96.57, "beta": 103.49, "gamma": 99.66}, "sites": [["N", "2i", 0.1969, 0.1186, 0.8709], ["H", "2i", 0.0025, 0.6845, 0.9819], ["H", "2i", 0.0905, 0.6374, 0.4789], ["H", "2i", 0.1978, 0.3693, 0.3675], ["H", "2i", 0.2719, 0.7747, 0.9286], ["H", "2i", 0.2744, 0.9246, 0.4272], ["H", "2i", 0.5054, 0.3882, 0.2093], ["Cu", "1a", 0, 0, 0], ["C", "2i", 0.2235, 0.6455, 0.4086], ["C", "2i", 0.2572, 0.2923, 0.8644], ["C", "2i", 0.2858, 0.4955, 0.3469], ["C", "2i", 0.3293, 0.809, 0.3817], ["C", "2i", 0.4371, 0.3334, 0.7705], ["C", "2i", 0.4576, 0.5046, 0.257], ["C", "2i", 0.4983, 0.8141, 0.2915], ["O", "2i", 0.0773, 0.7779, 0.9326], ["O", "2i", 0.0988, 0.9019, 0.6531], ["O", "2i", 0.1759, 0.4054, 0.9305], ["O", "2i", 0.4718, 0.0879, 0.1658], ["S", "2i", 0.325, 0.0061, 0.7624]], "relaxed_in": "r²SCAN+rVV10", "starting_structure": "a measured one from the Crystallography Open Database"}, "values": {"gap_slope_with_pressure_meV_per_GPa": -50.7, "gap_slope_with_log_volume_eV": 0.77, "least_direct_gap_slope_with_log_volume_eV": 0.7, "log_moment_slope_with_log_volume": null, "hydrostatic_bulk_modulus_GPa": 15.1}, "ground_state": {"method": "r²SCAN+rVV10", "program": "dft", "energy_above_hull_meV_per_atom": 260, "band_gap_eV": 1.95, "magnetic_order": "ferromagnetic", "kind_of_order_is_decided_in_this_method": false}, "notes_on_the_results": {"notes": ["With 2% less and more volume (steps of 0.02 in ln V), and the shape and atoms relaxed, in the same magnetic order, the pressure changes by +0.33 and −0.28 GPa, which is a bulk modulus of 15.1 GPa. Each 1% of volume changes a by 0.35%, b by 0.08% and c by 0.44%, and the angles too.", "The r²SCAN+rVV10 gap changes by −16 meV when squeezed and by +15 meV when stretched, so dE/d ln V is 0.77 eV and dE/dP is −50.7 meV per GPa.", "The least direct gap changes by −15 meV when squeezed and by +13 meV when stretched, so its dE/d ln V is 0.70 eV and its dE/dP is −46.1 meV per GPa.", "The moments are too weak for a slope, at 0.029 μB per atom. From the squeezed cell to the stretched one, the integral of the spin density's size is 0.029, 0.029 and 0.029 μB per atom.", "A slope of under 1 eV in the volume is within the method's error, so even its sign is unsure.", "The remaining notes are on the crystal's structure and ground state.", "The magnetic order is undecided, since the lowest states are too close to rank with confidence."]}, "run_times": {"this_property": ["r²SCAN+rVV10 relaxation in a fixed cell, 11 runs (39 atoms, 120 k-points, spin-polarised): from 47 s (1 step) to 2.8 min (8 steps) on 16 vCPUs (AMD EPYC), summing to 20 min.", "r²SCAN+rVV10 single point with band energies, 3 runs (39 atoms, 120 k-points, spin-polarised): from 32 s (bands at 36 k-points) to 44 s (bands at 44 k-points) on 16 vCPUs (AMD EPYC), summing to 1.9 min.", "Together these used 6.0 vCPU-hours."]}}